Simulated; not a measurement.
{"formula": "Ba2RhAgIn6", "space_group": "P-3m1", "property": "orbital make-up of the electronic states", "method": {"name": "r²SCAN, with Löwdin's projections of the states", "program": "our DFT code", "known_error": "In our tests on 61 crystals, our DFT code and VASP agreed within 0.05 eV on a centre and 1 point on a share nine times in ten, but another choice of orbitals often changes a share by 10 to 60% of itself, and typically moves a centre by 0.1 eV, or by 0.3 for an early metal's d and 0.7 for a metal's p."}, "notes": ["Our DFT code projects the states on free atoms' orbitals, made orthogonal by Löwdin's method, and our own script averages over energy, so counts and shares are approximate.", "A shell's centre is the mean energy of the middle 80% of its filled states, over all its element's atoms, and its marks are the means around their 10% and 90% points. Its count includes its share of the bonds, so a formally empty shell has one too.", "Energies are from the Fermi level, and states are counted down to −12 eV, or −17 for Ba 5p, In 5s and In 5p. A shell may have gaps between its marks, so its centre is a mean and needn't be a level. Weight in a distant band can pull a mark far out, and the centre too.", "Densities of states are of both spins, and are converged to about 5%, except beside narrow peaks and in dips. Those at the Fermi level are averaged over about 0.1 eV, so beside a steep edge they take in its tail.", "The rest of the states lies in shells that aren't named, such as most elements' outer s, or in no orbital, as between the atoms. Most metals' empty p shells aren't projected on, so their neighbours' counts and shares take in part of that weight.", "The empty d shell of Ba is projected on for the shares, and not for the counts.", "The d shell of Ba is wide enough to take in part of the neighbours' states, so its weight at the Fermi level can be too high.", "These states are calculated without spin–orbit coupling, which would split Ba 5p and In 5p."], "values": {"filled_shells": {"Ba 5p": {"electrons_per_atom": 5.9, "centre_eV": -13.78, "lower_mark_eV": -14.0, "upper_mark_eV": -13.2}, "Rh 4d": {"electrons_per_atom": 8.5, "centre_eV": -2.27, "lower_mark_eV": -3.9, "upper_mark_eV": -0.8}, "Ag 4d": {"electrons_per_atom": 9.7, "centre_eV": -5.12, "lower_mark_eV": -5.9, "upper_mark_eV": -4.2}, "In 5s": {"electrons_per_atom": 1.3, "centre_eV": -5.29, "lower_mark_eV": -7.3, "upper_mark_eV": -2.1}, "In 5p": {"electrons_per_atom": 2.2, "centre_eV": -2.3, "lower_mark_eV": -6.9, "upper_mark_eV": -0.3}}, "states_at_the_fermi_level_per_eV_per_atom": 0.56, "mean_states_per_eV_per_atom_in_ranges_from_the_fermi_level": {"−1.5 to 0 eV": 0.64, "−0.3 to 0 eV": 0.64, "0 to 0.3 eV": 0.49, "0 to 1.5 eV": 0.4}, "shares_at_the_fermi_level_percent": {"In 5p": 53, "Ba 5d": 20, "Rh 4d": 14, "In 5s": 7, "Ag 4d": 1, "the rest": 5}, "states_at_the_fermi_level_per_eV_per_atom_of_its_element": {"Ba 5d": 0.55, "Rh 4d": 0.8, "Ag 4d": 0.079, "In 5s": 0.065, "In 5p": 0.49}}, "structure": {"cell": {"a": 7.16, "c": 6.163}, "sites": [["Ba", "2d", "1/3", "2/3", 0.2897], ["Rh", "1a", 0, 0, 0], ["Ag", "1b", 0, 0, 0.5], ["In", "6i", 0.1847, 0.8153, 0.7814]], "relaxed_in": "r²SCAN", "starting_structure": "a calculated one from the Alexandria database"}, "ground_state": {"method": "r²SCAN", "program": "our DFT code", "energy_above_hull_meV_per_atom": 120, "magnetic_order": "none"}, "notes_on_the_results": {"notes": ["Within 1.5 eV of the Fermi level the density of states, per eV and atom and averaged over about 0.1 eV, is highest (0.76) at −1.25 eV. It stays above half of that from −1.53 to +0.62 eV, which reaches beyond those 1.5 eV. Within 1.5 eV of the Fermi level it is lowest (0.20) at +0.90 eV."]}, "run_times": {"this_property": ["Our DFT code, r²SCAN single point with density of states, 2 runs (10 atoms, 6×6×6 k-mesh, 11×11×11 k-mesh for the density of states): 23 to 25 s each on 16 vCPUs (AMD EPYC).", "Of these, the runs added for the analysis of the shells (methods run: r²SCAN) used 6.1 vCPU-minutes.", "Of these, the runs added for the analysis of the Fermi level (methods run: r²SCAN) used 6.7 vCPU-minutes.", "A calculation may also rest on runs that weren't added for it."]}}